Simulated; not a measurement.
{"formula": "K3ReF8", "space_group": "P6_3mc", "property": "altermagnetism and spin splitting", "method": {"name": "r²SCAN", "program": "dft", "known_error": "Its classing of a given order agreed with a second analysis for all 137 antiferromagnets in our tests, and r²SCAN overstated the largest splitting by 40% in the one metal that we set against photoemission (Yang et al., arXiv:2405.12575)."}, "notes": ["These values belong to the calculated collinear order, which may well not be the real one, and another order would have others.", "In the calculated order, spins are opposed in all of the Re–Re pairs at 5.70 Å and in none at 6.80 Å. The real crystal's pattern can be another.", "The remaining notes are on the crystal's structure and ground state.", "With spin–orbit coupling a gap in r²SCAN is usually too narrow, so it needn't be nearer the real one than the gap without.", "The magnetic orders were compared without spin–orbit coupling, which is strong on Re, and can change which is lowest.", "r²SCAN can choose the wrong magnetic order, or give one to a crystal that really has none."], "caution": "The crystal's structure or ground state is in some doubt; see the notes after the results.", "structure": {"cell": {"a": 7.921, "c": 6.797}, "sites": [["K", "6c", 0.1539, 0.8461, 0], ["Re", "2b", "1/3", "2/3", 0.4394], ["F", "2a", 0, 0, 0.2574], ["F", "2b", "1/3", "2/3", 0.1505], ["F", "6c", 0.2224, 0.7776, 0.6147], ["F", "6c", 0.4696, 0.5304, 0.3555]], "relaxed_in": "r²SCAN", "starting_structure": "a calculated one from the Alexandria database"}, "values": {"is_altermagnet": true, "largest_spin_moment_within_a_sphere_μB": 0.96, "wave_type": "g", "mean_splitting_in_the_top_1_eV_of_filled_states_eV": 0.0, "mean_splitting_in_the_bottom_1_eV_of_empty_states_eV": 0.0, "largest_splitting_in_those_filled_states_eV": 0.001, "is_clearly_below_other_sorts_of_order": false, "best_other_order_less_best_altermagnet_meV_per_magnetic_atom": 0.1}, "ground_state": {"method": "r²SCAN", "program": "dft", "energy_above_hull_meV_per_atom": 13, "magnetic_order": "antiferromagnetic", "kind_of_order_is_decided_in_this_method": false}, "notes_on_the_results": {"notes": ["It is an altermagnet, of g-wave type. No translation or inversion takes one spin's atoms to the other's, but a sixfold screw rotation does. So the two spins' bands are split, with a sign that changes across four surfaces through Γ. Of the orders that were searched, the best that isn't an altermagnet lies within 0.5 meV per Re of it, which is too close to rank. That compares the best order of each sort on the structure and k-points of the search's rougher runs, and so leaves out what each gains by relaxing. An order that alternates from cell to cell is no altermagnet. For each of the 3 distinct ways to double the cell, the one that is most like this order was also run, with no atom moved from this order's own relaxed structure. The lowest of those, which alternates across the (100) planes, lies within 0.5 meV per Re of it, which is too close to rank. The energy that is given for the best other order counts the lowest of the doubled cells too.", "The splittings leave out spin–orbit coupling, and are between each band and the same band of the other spin at its k-point. A mean splitting is over a mesh of 251 k-points that is skewed to keep off the planes where symmetry allows no splitting. Bands are paired in order of energy, which understates a splitting where they cross. Spin–orbit coupling can quench or turn the moments of Re, so the real order is unsure.", "The remaining notes are on the crystal's structure and ground state.", "The magnetic order is undecided, since the lowest states are too close to rank with confidence.", "The gap depends on the order: in r²SCAN and on the same k-points, another state, with a net moment of 2.0 μB per formula unit, has a gap that is 0.13 eV narrower.", "Without a U, the gap in r²SCAN of a compound with moments on an open d shell can be several times too narrow."]}, "run_times": {"this_property": ["r²SCAN single point with band energies (24 atoms, 150 k-points, bands at 125 k-points, spin-polarised): 58 s on 16 vCPUs (Intel Xeon).", "r²SCAN single point, 4 runs (spin-polarised): from 25 s (24 atoms, 96 k-points) to 59 s (48 atoms, 48 k-points) on 16 vCPUs (Intel Xeon), summing to 3.0 min.", "Together these used 63 vCPU-minutes."]}}